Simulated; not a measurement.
{"formula": "Na2SrV4O12", "space_group": "P4/nbm", "property": "infrared spectrum", "method": {"name": "r²SCAN, from the harmonic vibrations at Γ and the Born charges", "program": "dft", "known_error": "In our tests of r²SCAN on 200 measured infrared and Raman lines of 41 crystals, half of the frequencies were within 1.6% and nine in ten within 7%, soft ones worst, but no intensity was compared with a measurement."}, "notes": ["By symmetry, the optical modes are 6A1g + 5B1g + 7B2g + 13Eg, seen in Raman spectra alone; 9A2u + 15Eu, seen in infrared spectra alone; and 6A1u + 7A2g + 8B1u + 7B2u, seen in neither.", "Only a few kinds of bond are examined in naming a mode's motion, so it may also stretch others.", "The lines are at their harmonic, transverse frequencies. Stability away from Γ wasn't calculated. Intensities are areas, averaged over directions and for a mole of the formula as it's written. A relative one has the largest as 100, and is null where symmetry forbids the line. Brackets give the direction of the field that is absorbed. Only the main shares of the kinetic energy are given.", "The remaining notes are on the crystal's structure and ground state.", "In a chromate or an alkali metal's vanadate, the gap in r²SCAN can be too wide, as four were by 15 to 23% in our tests."], "structure": {"origin_choice": 2, "cell": {"a": 10.561, "c": 4.97}, "sites": [["Na", "4e", 0, 0, 0], ["Sr", "2a", 0.25, 0.25, 0], ["V", "8l", 0.5332, 0.25, 0.5], ["O", "8m", 0.1326, 0.8674, 0.3451], ["O", "16n", 0.0529, 0.1818, 0.2651]], "relaxed_in": "r²SCAN", "starting_structure": "a measured one from the Crystallography Open Database"}, "values": {"infrared_active_lines": 24, "strongest_line_cm-1": 791, "its_intensity_km_per_mol": 7577, "total_intensity_km_per_mol": 13791, "highest_polar_longitudinal_frequency_cm-1": 1014, "lines": [{"frequency_cm-1": 47, "symmetry": "A2g", "relative_intensity": null, "raman_active": false, "kinetic_energy": "O 59%, V 25%, Sr 16%"}, {"frequency_cm-1": 77, "symmetry": "Eg", "relative_intensity": null, "raman_active": true, "kinetic_energy": "V 41%, O 35%, Sr 24%", "motion": "shifts V₄O₁₂ groups"}, {"frequency_cm-1": 80, "symmetry": "Eu (⊥ c)", "relative_intensity": 0, "raman_active": false, "kinetic_energy": "Na 41%, O 36%, V 21%", "motion": "turns V₄O₁₂ groups"}, {"frequency_cm-1": 89, "symmetry": "B2g", "relative_intensity": null, "raman_active": true, "kinetic_energy": "O 58%, V 42%", "motion": "shifts V₄O₁₂ groups"}, {"frequency_cm-1": 95, "symmetry": "A2u (∥ c)", "relative_intensity": 0, "raman_active": false, "kinetic_energy": "Na 75%"}, {"frequency_cm-1": 96, "symmetry": "B2u", "relative_intensity": null, "raman_active": false, "kinetic_energy": "V 45%, O 39%, Na 15%", "motion": "turns V₄O₁₂ groups"}, {"frequency_cm-1": 99, "symmetry": "A2u (∥ c)", "relative_intensity": 0, "raman_active": false, "kinetic_energy": "O 73%", "motion": "bends V₄O₁₂ groups"}, {"frequency_cm-1": 110, "symmetry": "A2u (∥ c)", "relative_intensity": 0, "raman_active": false, "kinetic_energy": "Sr 48%, Na 25%, O 20%"}, {"frequency_cm-1": 110, "symmetry": "Eu (⊥ c)", "relative_intensity": 0, "raman_active": false, "kinetic_energy": "Na 59%, O 22%"}, {"frequency_cm-1": 113, "symmetry": "B1u", "relative_intensity": null, "raman_active": false, "kinetic_energy": "Na 98%"}, {"frequency_cm-1": 114, "symmetry": "Eg", "relative_intensity": null, "raman_active": true, "kinetic_energy": "O 57%, V 35%", "motion": "turns V₄O₁₂ groups"}, {"frequency_cm-1": 117, "symmetry": "A2g", "relative_intensity": null, "raman_active": false, "kinetic_energy": "Sr 72%"}, {"frequency_cm-1": 123, "symmetry": "A2g", "relative_intensity": null, "raman_active": false, "kinetic_energy": "O 59%, V 34%"}, {"frequency_cm-1": 123, "symmetry": "B1g", "relative_intensity": null, "raman_active": true, "kinetic_energy": "V 57%, O 43%", "motion": "bends V₄O₁₂ groups"}, {"frequency_cm-1": 127, "symmetry": "B2u", "relative_intensity": null, "raman_active": false, "kinetic_energy": "O 66%, V 26%", "motion": "bends V₄O₁₂ groups"}, {"frequency_cm-1": 128, "symmetry": "A1u", "relative_intensity": null, "raman_active": false, "kinetic_energy": "V 59%, O 41%", "motion": "bends V₄O₁₂ groups"}, {"frequency_cm-1": 133, "symmetry": "B2g", "relative_intensity": null, "raman_active": true, "kinetic_energy": "O 76%, V 24%", "motion": "bends V₄O₁₂ groups"}, {"frequency_cm-1": 143, "symmetry": "Eg", "relative_intensity": null, "raman_active": true, "kinetic_energy": "O 37%, Sr 37%, V 26%"}, {"frequency_cm-1": 146, "symmetry": "Eu (⊥ c)", "relative_intensity": 4, "raman_active": false, "kinetic_energy": "Sr 46%, Na 29%, O 15%"}, {"frequency_cm-1": 165, "symmetry": "A2u (∥ c)", "relative_intensity": 4, "raman_active": false, "kinetic_energy": "O 58%, Na 25%"}, {"frequency_cm-1": 165, "symmetry": "Eu (⊥ c)", "relative_intensity": 2, "raman_active": false, "kinetic_energy": "O 58%, Na 25%", "motion": "bends V₄O₁₂ groups"}, {"frequency_cm-1": 168, "symmetry": "B1u", "relative_intensity": null, "raman_active": false, "kinetic_energy": "O 73%, V 26%", "motion": "bends V₄O₁₂ groups"}, {"frequency_cm-1": 180, "symmetry": "B2g", "relative_intensity": null, "raman_active": true, "kinetic_energy": "O 92%", "motion": "bends V₄O₁₂ groups"}, {"frequency_cm-1": 186, "symmetry": "B1u", "relative_intensity": null, "raman_active": false, "kinetic_energy": "Na 96%"}, {"frequency_cm-1": 187, "symmetry": "A1u", "relative_intensity": null, "raman_active": false, "kinetic_energy": "Na 93%"}, {"frequency_cm-1": 189, "symmetry": "A1g", "relative_intensity": null, "raman_active": true, "kinetic_energy": "O 75%, V 25%", "motion": "bends V₄O₁₂ groups"}, {"frequency_cm-1": 189, "symmetry": "Eg", "relative_intensity": null, "raman_active": true, "kinetic_energy": "O 69%, Sr 20%", "motion": "bends V₄O₁₂ groups"}, {"frequency_cm-1": 191, "symmetry": "A2u (∥ c)", "relative_intensity": 0, "raman_active": false, "kinetic_energy": "O 70%", "motion": "bends V₄O₁₂ groups"}, {"frequency_cm-1": 192, "symmetry": "Eu (⊥ c)", "relative_intensity": 2, "raman_active": false, "kinetic_energy": "Na 66%, O 15%"}, {"frequency_cm-1": 208, "symmetry": "B2u", "relative_intensity": null, "raman_active": false, "kinetic_energy": "Na 69%, V 19%"}, {"frequency_cm-1": 211, "symmetry": "Eu (⊥ c)", "relative_intensity": 0, "raman_active": false, "kinetic_energy": "Na 58%, O 35%"}, {"frequency_cm-1": 215, "symmetry": "Eg", "relative_intensity": null, "raman_active": true, "kinetic_energy": "O 84%", "motion": "bends V₄O₁₂ groups"}, {"frequency_cm-1": 217, "symmetry": "A2u (∥ c)", "relative_intensity": 0, "raman_active": false, "kinetic_energy": "O 47%, Na 42%", "motion": "bends V₄O₁₂ groups"}, {"frequency_cm-1": 234, "symmetry": "Eu (⊥ c)", "relative_intensity": 3, "raman_active": false, "kinetic_energy": "O 75%", "motion": "bends V₄O₁₂ groups"}, {"frequency_cm-1": 240, "symmetry": "Eg", "relative_intensity": null, "raman_active": true, "kinetic_energy": "O 82%, V 17%", "motion": "bends V₄O₁₂ groups"}, {"frequency_cm-1": 250, "symmetry": "Eu (⊥ c)", "relative_intensity": 0, "raman_active": false, "kinetic_energy": "O 63%, V 34%", "motion": "bends V₄O₁₂ groups"}, {"frequency_cm-1": 254, "symmetry": "B2u", "relative_intensity": null, "raman_active": false, "kinetic_energy": "O 64%, V 28%", "motion": "bends V₄O₁₂ groups"}, {"frequency_cm-1": 255, "symmetry": "B2g", "relative_intensity": null, "raman_active": true, "kinetic_energy": "O 78%, V 22%", "motion": "bends V₄O₁₂ groups"}, {"frequency_cm-1": 257, "symmetry": "A2g", "relative_intensity": null, "raman_active": false, "kinetic_energy": "O 52%, V 46%", "motion": "bends V₄O₁₂ groups"}, {"frequency_cm-1": 265, "symmetry": "A1g", "relative_intensity": null, "raman_active": true, "kinetic_energy": "O 83%, V 17%", "motion": "bends V₄O₁₂ groups"}, {"frequency_cm-1": 267, "symmetry": "B1u", "relative_intensity": null, "raman_active": false, "kinetic_energy": "O 86%", "motion": "bends V₄O₁₂ groups"}, {"frequency_cm-1": 273, "symmetry": "Eg", "relative_intensity": null, "raman_active": true, "kinetic_energy": "O 72%, V 25%", "motion": "bends V₄O₁₂ groups"}, {"frequency_cm-1": 273, "symmetry": "B1g", "relative_intensity": null, "raman_active": true, "kinetic_energy": "O 97%", "motion": "bends V₄O₁₂ groups"}, {"frequency_cm-1": 290, "symmetry": "Eu (⊥ c)", "relative_intensity": 0, "raman_active": false, "kinetic_energy": "O 86%", "motion": "bends V₄O₁₂ groups"}, {"frequency_cm-1": 292, "symmetry": "A2g", "relative_intensity": null, "raman_active": false, "kinetic_energy": "O 71%, V 27%", "motion": "bends V₄O₁₂ groups"}, {"frequency_cm-1": 297, "symmetry": "A1u", "relative_intensity": null, "raman_active": false, "kinetic_energy": "O 89%", "motion": "bends V₄O₁₂ groups"}, {"frequency_cm-1": 336, "symmetry": "B1u", "relative_intensity": null, "raman_active": false, "kinetic_energy": "O 95%", "motion": "bends V₄O₁₂ groups"}, {"frequency_cm-1": 337, "symmetry": "Eu (⊥ c)", "relative_intensity": 6, "raman_active": false, "kinetic_energy": "O 79%, V 20%", "motion": "bends V₄O₁₂ groups"}, {"frequency_cm-1": 341, "symmetry": "B2u", "relative_intensity": null, "raman_active": false, "kinetic_energy": "O 71%, V 29%", "motion": "bends V₄O₁₂ groups"}, {"frequency_cm-1": 348, "symmetry": "A1g", "relative_intensity": null, "raman_active": true, "kinetic_energy": "O 92%", "motion": "bends V₄O₁₂ groups"}, {"frequency_cm-1": 350, "symmetry": "B1g", "relative_intensity": null, "raman_active": true, "kinetic_energy": "O 89%", "motion": "bends V₄O₁₂ groups"}, {"frequency_cm-1": 364, "symmetry": "Eg", "relative_intensity": null, "raman_active": true, "kinetic_energy": "O 87%", "motion": "bends V₄O₁₂ groups"}, {"frequency_cm-1": 366, "symmetry": "A2u (∥ c)", "relative_intensity": 0, "raman_active": false, "kinetic_energy": "O 77%, V 23%", "motion": "bends V₄O₁₂ groups"}, {"frequency_cm-1": 367, "symmetry": "B2g", "relative_intensity": null, "raman_active": true, "kinetic_energy": "O 84%, V 16%", "motion": "bends V₄O₁₂ groups"}, {"frequency_cm-1": 372, "symmetry": "Eu (⊥ c)", "relative_intensity": 0, "raman_active": false, "kinetic_energy": "O 89%", "motion": "bends V₄O₁₂ groups"}, {"frequency_cm-1": 375, "symmetry": "B1u", "relative_intensity": null, "raman_active": false, "kinetic_energy": "O 87%", "motion": "bends V₄O₁₂ groups"}, {"frequency_cm-1": 378, "symmetry": "A1u", "relative_intensity": null, "raman_active": false, "kinetic_energy": "O 92%", "motion": "bends V₄O₁₂ groups"}, {"frequency_cm-1": 379, "symmetry": "Eg", "relative_intensity": null, "raman_active": true, "kinetic_energy": "O 90%", "motion": "bends V₄O₁₂ groups"}, {"frequency_cm-1": 386, "symmetry": "A1g", "relative_intensity": null, "raman_active": true, "kinetic_energy": "O 98%", "motion": "bends V₄O₁₂ groups"}, {"frequency_cm-1": 529, "symmetry": "B1u", "relative_intensity": null, "raman_active": false, "kinetic_energy": "O 74%, V 26%", "motion": "stretches V–O symmetrically"}, {"frequency_cm-1": 535, "symmetry": "A1g", "relative_intensity": null, "raman_active": true, "kinetic_energy": "O 73%, V 27%", "motion": "stretches V–O symmetrically"}, {"frequency_cm-1": 568, "symmetry": "Eu (⊥ c)", "relative_intensity": 5, "raman_active": false, "kinetic_energy": "O 59%, V 40%", "motion": "stretches V–O"}, {"frequency_cm-1": 571, "symmetry": "Eg", "relative_intensity": null, "raman_active": true, "kinetic_energy": "O 59%, V 41%", "motion": "stretches V–O"}, {"frequency_cm-1": 611, "symmetry": "A2u (∥ c)", "relative_intensity": 1, "raman_active": false, "kinetic_energy": "V 54%, O 46%", "motion": "stretches V–O"}, {"frequency_cm-1": 625, "symmetry": "B2g", "relative_intensity": null, "raman_active": true, "kinetic_energy": "V 54%, O 46%", "motion": "stretches V–O"}, {"frequency_cm-1": 645, "symmetry": "A2g", "relative_intensity": null, "raman_active": false, "kinetic_energy": "O 81%, V 19%", "motion": "stretches V–O antisymmetrically"}, {"frequency_cm-1": 645, "symmetry": "B2u", "relative_intensity": null, "raman_active": false, "kinetic_energy": "O 81%, V 19%", "motion": "stretches V–O antisymmetrically"}, {"frequency_cm-1": 791, "symmetry": "Eu (⊥ c)", "relative_intensity": 100, "raman_active": false, "kinetic_energy": "O 78%, V 21%", "motion": "stretches V–O"}, {"frequency_cm-1": 796, "symmetry": "Eg", "relative_intensity": null, "raman_active": true, "kinetic_energy": "O 74%, V 26%", "motion": "stretches V–O"}, {"frequency_cm-1": 801, "symmetry": "B1g", "relative_intensity": null, "raman_active": true, "kinetic_energy": "O 76%, V 24%", "motion": "stretches V–O"}, {"frequency_cm-1": 889, "symmetry": "A1u", "relative_intensity": null, "raman_active": false, "kinetic_energy": "O 94%", "motion": "stretches V–O"}, {"frequency_cm-1": 915, "symmetry": "A2g", "relative_intensity": null, "raman_active": false, "kinetic_energy": "O 66%, V 34%", "motion": "stretches V–O antisymmetrically"}, {"frequency_cm-1": 919, "symmetry": "B2u", "relative_intensity": null, "raman_active": false, "kinetic_energy": "O 66%, V 34%", "motion": "stretches V–O antisymmetrically"}, {"frequency_cm-1": 925, "symmetry": "Eu (⊥ c)", "relative_intensity": 13, "raman_active": false, "kinetic_energy": "O 67%, V 32%", "motion": "stretches V–O antisymmetrically"}, {"frequency_cm-1": 927, "symmetry": "B1g", "relative_intensity": null, "raman_active": true, "kinetic_energy": "O 95%", "motion": "stretches V–O"}, {"frequency_cm-1": 929, "symmetry": "A2u (∥ c)", "relative_intensity": 33, "raman_active": false, "kinetic_energy": "O 64%, V 36%", "motion": "stretches V–O antisymmetrically"}, {"frequency_cm-1": 944, "symmetry": "B2g", "relative_intensity": null, "raman_active": true, "kinetic_energy": "O 66%, V 34%", "motion": "stretches V–O antisymmetrically"}, {"frequency_cm-1": 946, "symmetry": "Eg", "relative_intensity": null, "raman_active": true, "kinetic_energy": "O 80%, V 20%", "motion": "stretches V–O"}, {"frequency_cm-1": 952, "symmetry": "Eu (⊥ c)", "relative_intensity": 5, "raman_active": false, "kinetic_energy": "O 84%, V 16%", "motion": "stretches V–O"}, {"frequency_cm-1": 955, "symmetry": "Eg", "relative_intensity": null, "raman_active": true, "kinetic_energy": "O 74%, V 26%", "motion": "stretches V–O antisymmetrically"}, {"frequency_cm-1": 970, "symmetry": "A1u", "relative_intensity": null, "raman_active": false, "kinetic_energy": "O 78%, V 22%", "motion": "stretches V–O symmetrically"}, {"frequency_cm-1": 985, "symmetry": "B1u", "relative_intensity": null, "raman_active": false, "kinetic_energy": "O 80%, V 20%", "motion": "stretches V–O symmetrically"}, {"frequency_cm-1": 986, "symmetry": "A1g", "relative_intensity": null, "raman_active": true, "kinetic_energy": "O 79%, V 21%", "motion": "stretches V–O symmetrically"}]}, "ground_state": {"method": "r²SCAN", "program": "dft", "energy_above_hull_meV_per_atom": 0, "magnetic_order": "none"}, "notes_on_the_results": {"notes": ["The Born charges, as means over directions and each element's atoms, are 1.23 for Na, 3.18 for Sr, 3.64 for V and −1.68 for O. A line's dipole needn't follow from the mean Born charges, since their principal values run from 0.85 to 1.56 for Na, from 2.68 to 4.18 for V and from −4.12 to −0.55 for O."]}, "run_times": {"this_property": ["r²SCAN DFPT Γ-point phonons, permittivity and Born charges with their ground state (38 atoms, 24 k-points, further k-points of its own for the field's response): 1.9 min on 16 vCPUs (AMD EPYC)."]}}